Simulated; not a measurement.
{"title": "Sn in place of Ga, by its depth in H-covered GaN(000-1)", "sort": "surface segregation", "process": "epitaxy on GaN from the vapour, or its doping, pretreatment or contamination", "equation": "Sn (deep) + Ga (shallow) → Sn (shallow) + Ga (deep)", "surface": "H-covered GaN(000-1): the face that ends in N. Three top atoms in four bear H.", "series": [{"series": "surface segregation, as the dopant changes (its sublattice: cation sites; crystal: GaN; face: (000-1); cover: H; with one top atom in four uncovered)", "what_changes": "the dopant", "here": "Sn"}, {"series": "surface segregation, as the face changes (dopant: Sn; its sublattice: cation sites; crystal: GaN; cover: H)", "what_changes": "the face", "here": "(000-1), with one top atom in four uncovered"}], "method": {"slab": "The slab has 10 atomic layers, and was built at the bulk's r²SCAN+rVV10 lattice constants. Its lowest two layers are held, as is the underside's ending of H on three dangling bonds in four and NH₃ on the fourth. The top's reconstruction and cover were chosen, and weren't tested against others. The dopant was relaxed from the lattice's sites, and from those with four neighbours in the lattice also with one bond stretched. No other form, such as an interstitial, was searched for. For this record DFT relaxed all but the 45 held atoms of the slab's 150 (Ga₅₉SnN₆₃H₂₇), in a periodic cell of 11.01 by 11.01 Å at 120° (1.05 nm²) that is 27.5 Å high.", "dft": "Plane-wave PAW DFT in our DFT code, with a cutoff of 510 eV (around which the plane waves fade out), a 2×2 mesh of k-points shifted from Γ by 0.5 and 0.5 of a step, Gaussian smearing of 0.02 eV and a dipole correction. Structures were converged on r²SCAN+rVV10's own forces, to 0.03 eV/Å unless a doubt says otherwise, by our optimiser, in which a learned potential only chooses the next point. Each energy is then a single point with a search for lower electronic states, magnetic ones included. The values in HSE06-D3(BJ), rev-vdW-DF2 and RPBE are such single points on r²SCAN+rVV10's structures, and not those methods' own minima or saddles. RPBE has no dispersion term, so can put a state that dispersion binds, as it does a large adsorbed molecule, far too high.", "search": "Each slab was relaxed by DFT from the built lattice, with no search for rebuilt forms, so a lower form may exist.", "warnings": "The optimiser's points go through the program's interface for dynamics, which can warn of a trajectory's energy whenever the search jumps to an unrelated structure. A real change of electronic state at a given structure shows against its single point, and is then listed as a doubt."}, "known_errors": ["This sort of step missed our check against measurements. Against 6 measured segregation enthalpies on Si(001) and Ge(001), r²SCAN+rVV10 was off by 0.29 eV on average (53% of their mean size), and too low in 4. On the same structures the error was 0.30 eV (53%) in HSE06-D3(BJ), 0.26 eV (47%) in rev-vdW-DF2, 0.28 eV (51%) in RPBE. Of 9 differences over 0.3 eV between those cases, r²SCAN+rVV10 had the right sign in 8, and was off by 0.39 eV (72%) on average. The references are all one laboratory's, from growth that may not have reached equilibrium, and no compound was checked.", "On our structures, mostly of non-metals, VASP's single points repeated 133 of r²SCAN+rVV10's barriers to 0.008 eV on average (1% of their mean size), and 159 reaction energies to 0.012 eV (1%). A finer k-mesh moved such values by under 0.01 eV on average (under 1%), and by 0.17 eV at most.", "Segregation energies can depend more on the k-mesh than that average, where the dopant gives a carrier. A dopant can also give its carrier to the surface's own states, and its energy then needn't have levelled off by the deep reference's layer.", "Energies are electronic ones, extrapolated to no smearing, with no zero-point, thermal or entropy terms and no spin–orbit coupling. They hold for this slab and coverage, and the slab's size wasn't varied for this case."], "doubts": ["This thin slab has an unscreened field from the crystal's polarisation, which a thick film lacks. It shifts a charged dopant's energy with depth, so these values aren't a thick film's."], "values": [{"quantity": "segregation energy to the second atomic layer", "definition": "The neutral slab's energy with the Sn atom there, less that with it in the sixth atomic layer, so it's negative where the shallower site is favoured. There is one Sn atom to 105 Å² of the face, so neither state is the dilute bulk's. Where a layer has several such sites, the lowest counts.", "eV": {"r²SCAN+rVV10": -0.01, "HSE06-D3(BJ)": 0.0, "rev-vdW-DF2": -0.03, "RPBE": 0.0}, "agreement": "The slab's 3 methods with dispersion span 0.03 eV."}, {"quantity": "segregation energy to the fourth atomic layer", "definition": "As for the value before, at this site.", "eV": {"r²SCAN+rVV10": -0.13, "HSE06-D3(BJ)": -0.14, "rev-vdW-DF2": -0.13, "RPBE": -0.1}, "agreement": "The slab's 3 methods with dispersion agree on the sign, and span 0.01 eV, or 8% of r²SCAN+rVV10's value. RPBE, without dispersion, has the same sign as r²SCAN+rVV10."}], "notes": ["HSE06-D3(BJ)'s values are less sure, since the program warned of the state “Sn in the second atomic layer” and the state “Sn in the fourth atomic layer” (density in vacuum).", "In HSE06-D3(BJ) the total moment of 3 of the states doesn't fit the number of electrons, since levels are partly filled over the k-points. A state with a gap may lie lower in that method."], "states": {"about": "All of these are r²SCAN+rVV10's, unless a key names another method. An atom's number is its place in the cell, and a bonded neighbour is any atom within about 1.3 times the sum of the covalent radii, which at a saddle can be a mere contact. A slab's gap and edges are those of the whole thin slab at its k-points, surface states and underside included, so they aren't the material's own. Those points omit Γ, so they can overstate even the slab's gap, and serve only to compare states. The dipole is the whole cell's, and is positive where its positive end is on top.", "each": [{"state": "Sn in the second atomic layer", "formula": "Ga₅₉SnN₆₃H₂₇", "forms_relaxed_by_dft": 4, "bonded_neighbours_Å": {"Sn15": "N1 2.00, N3 2.08, N5 2.08, N27 2.10"}, "bader_charges_e": {"Sn15": 1.95}, "gap_eV": {"r²SCAN+rVV10": 0.0, "HSE06-D3(BJ)": 0.0}, "dipole_e_Å": -0.1, "positions_Å": "N1 1.91 -0.13 19.39; N3 -1.05 1.59 19.33; N5 1.91 3.30 19.33; Sn15 0.95 1.53 18.79; N27 0.91 1.59 16.69"}, {"state": "Sn in the fourth atomic layer", "formula": "Ga₅₉SnN₆₃H₂₇", "forms_relaxed_by_dft": 4, "bonded_neighbours_Å": {"Sn37": "N27 2.06, N25 2.06, N35 2.06, N49 2.08"}, "bader_charges_e": {"Sn37": 2.0}, "gap_eV": {"r²SCAN+rVV10": 0.0, "HSE06-D3(BJ)": 0.0}, "dipole_e_Å": -0.1, "positions_Å": "N25 3.79 0.00 16.76; N27 0.85 1.70 16.76; N35 0.85 -1.70 16.76; Sn37 1.83 0.00 16.13; N49 1.83 0.00 14.05"}, {"state": "Sn in the sixth atomic layer", "formula": "Ga₅₉SnN₆₃H₂₇", "forms_relaxed_by_dft": 4, "bonded_neighbours_Å": {"Sn63": "N49 2.05, N51 2.05, N53 2.05, N75 2.06"}, "bader_charges_e": {"Sn63": 1.99}, "gap_eV": {"r²SCAN+rVV10": 0.0, "HSE06-D3(BJ)": 0.0}, "dipole_e_Å": -0.15, "positions_Å": "N49 1.89 -0.09 14.17; N51 -1.02 1.59 14.15; N53 1.89 3.27 14.15; Sn63 0.92 1.59 13.49; N75 0.92 1.59 11.43"}]}, "run_times": ["r²SCAN+rVV10 relaxation in our DFT code, with the learned potential PET-MAD choosing the steps, 12 runs (150 atoms): 274 to 1,325 s each on 16 vCPUs (AMD EPYC, Intel Xeon).", "r²SCAN+rVV10 single point in our DFT code, with a search for lower electronic states, 12 runs (150 atoms): 178 to 1,640 s each on 16 vCPUs (AMD EPYC, Intel Xeon).", "rev-vdW-DF2 single point in our DFT code, with a search for lower electronic states, 3 runs (150 atoms): 151 to 203 s each on 16 vCPUs (AMD EPYC, Intel Xeon).", "RPBE single point in our DFT code, with a search for lower electronic states, 3 runs (150 atoms): 184 to 213 s each on 16 vCPUs (Intel Xeon, Intel Xeon 6975P-C).", "HSE06-D3(BJ) single point in our DFT code, with a search for lower electronic states, 3 runs (150 atoms): 25 s each on one H100."]}